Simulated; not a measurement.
{"material": "amorphous Al₀.₅La₀.₅O₁.₂₉N₀.₁₄ on GaN", "family": "amorphous insulators on GaN and silicon carbide", "design": {"channel": "GaN", "host": "Al", "guest": "La", "share": 0.5, "nitrogen": 0.1}, "what": "one periodic stack of amorphous Al₀.₅La₀.₅O₁.₂₉N₀.₁₄ and GaN(0001), with two interfaces", "formula": "Al23Ga120La23H18N128O66", "method": "Quenched from the melt with the learned potential PET-MAD, and partly relaxed in r²SCAN with the channel's inner planes held. The barriers use this stack's line-up, HSE06 edges for the channel, and dielectric-dependent PBE0 edges for the vibrating glass. The channel is two mirrored halves, whose backs are capped with hydrogen and face each other across a gap.", "check_against_measurements": {"summary": "Barriers for holes were compared with 18 photoemission values from three groups, mostly of simple oxides on GaN. A change of insulator within one group's values was 0.63 eV off, against 1.03 eV for predicting no change, but among the metal oxides alone it was hardly better than predicting no change. Barriers for electrons failed the same check (1.6 eV off, no better than no change), and oxynitrides, the interface's own dipole and the other properties are unchecked.", "properties": {"barrier for holes": {"bar": "missed, with an error in a change of 0.63 eV, where 0.5 was allowed and predicting no change gives 1.03", "least_change_taken_as_resolved": "0.65 eV"}}, "failed": {"barrier for electrons": "an error in a change of 1.63 eV, against a bar of 0.50 and 1.60 for predicting no change"}}, "known_limit": "Against 12 measured cases on GaN and SiC, ten of this method's conduction edges were within about 0.8 eV, as often high as low. MgO's was about 3 eV too low, and that of an oxide of Al and Ti 1.5 eV too high. So a change in the barrier for electrons between insulators was no better than predicting none.", "caveats": ["By our own rule, a cell is partly crystallised if its cations' strongest Bragg peak is over half a perfect crystal's. Glassy ones have 0.15 to 0.4 of it, and some lie between.", "The hybrid's gaps of these glasses can miss those of real films by about 2 eV either way. Silica's is 9.9 eV against a measured 8.9 (Afanas'ev and Stesmans, 2000), and MgO's barriers on GaN are 2.3 eV for holes and 0.1 for electrons, against a measured 1.2 and 2.8 (Supardan and colleagues, 2019)."], "against_photoemission": "This very pair wasn't compared. In the check's Al₂O₃ on GaN, the insulator's conduction edge over the channel's valence edge is 0.13 eV above the median of 3 series of measurements (whose values span 0.8 eV), and the barrier for holes is within 0.1 eV of the median of 2 series of measurements (whose values span 0.8 eV). In the check's Al₀.₆₄Ti₀.₃₆O₁.₆₈ on GaN, the insulator's conduction edge over the channel's valence edge is 1.55 eV above one group's measured value, and the barrier for holes is 0.66 eV above one group's measured value. In the check's La₂O₃ on GaN, the barrier for holes is 0.97 eV below one group's measured value. Nitrogen moves the valence edge, and this design may miss by another amount.", "quench_ps": 13.8, "partly_crystallised": false, "strongest_bragg_peak_of_the_cations": 0.211, "barriers_ev": {"electrons": 2.035, "holes": -0.033}, "r2scan_gap_at_one_k_point_ev": 1.407, "largest_force_left_ev_angstrom": 0.111, "structure_from_learned_potential": {"lattice_angstrom": [[9.567, 5.524, 0.0], [-9.567, 5.524, 0.0], [0.0, 0.0, 47.438]], "sites_fractional": [["Ga", 0.0045, 0.5046, 0.5884], ["Ga", 0.1674, 0.8346, 0.5916], ["Ga", 0.9982, 0.9985, 0.5903], ["Ga", 0.1674, 0.3376, 0.594], ["Ga", 0.3403, 0.6727, 0.5925], ["Ga", 0.3333, 0.1706, 0.5834], ["Ga", 0.5013, 0.5053, 0.5894], ["Ga", 0.6697, 0.8393, 0.5904], ["Ga", 0.5015, 0.0061, 0.59], ["Ga", 0.6693, 0.3377, 0.5943], ["Ga", 0.8325, 0.6669, 0.5951], ["Ga", 0.8364, 0.1707, 0.5929], ["N", 0.1739, 0.6732, 0.5772], ["N", 0.3316, 0.0022, 0.5774], ["N", 0.1652, 0.1691, 0.5782], ["N", 0.3331, 0.503, 0.578], ["N", 0.503, 0.8386, 0.5772], ["N", 0.5035, 0.3359, 0.5778], ["N", 0.6715, 0.6726, 0.5783], ["N", 0.835, 0.0056, 0.5773], ["N", 0.6707, 0.174, 0.579], ["N", 0.8328, 0.5027, 0.5787], ["N", 0.999, 0.8305, 0.5787], ["N", 0.0017, 0.3341, 0.578], ["Ga", 0.1684, 0.6678, 0.5364], ["Ga", 0.3327, 0.998, 0.5356], ["Ga", 0.1643, 0.1674, 0.536], ["Ga", 0.3324, 0.5004, 0.537], ["Ga", 0.5, 0.833, 0.5365], ["Ga", 0.503, 0.3354, 0.5358], ["Ga", 0.6688, 0.6684, 0.5369], ["Ga", 0.8329, 0.001, 0.5365], ["Ga", 0.6684, 0.1686, 0.5373], ["Ga", 0.8327, 0.5008, 0.5373], ["Ga", 0.9991, 0.8316, 0.5372], ["Ga", 0.0001, 0.3326, 0.5369], ["N", 0.0, 0.5, 0.5232], ["N", 0.1667, 0.8333, 0.5232], ["N", 0.0, 0.0, 0.5232], ["N", 0.1667, 0.3333, 0.5232], ["N", 0.3333, 0.6667, 0.5232], ["N", 0.3333, 0.1667, 0.5232], ["N", 0.5, 0.5, 0.5232], ["N", 0.6667, 0.8333, 0.5232], ["N", 0.5, 0.0, 0.5232], ["N", 0.6667, 0.3333, 0.5232], ["N", 0.8333, 0.6667, 0.5232], ["N", 0.8333, 0.1667, 0.5232], ["Ga", 0.0, 0.5, 0.482], ["Ga", 0.1667, 0.8333, 0.482], ["Ga", 0.0, 0.0, 0.482], ["Ga", 0.1667, 0.3333, 0.482], ["Ga", 0.3333, 0.6667, 0.482], ["Ga", 0.3333, 0.1667, 0.482], ["Ga", 0.5, 0.5, 0.482], ["Ga", 0.6667, 0.8333, 0.482], ["Ga", 0.5, 0.0, 0.482], ["Ga", 0.6667, 0.3333, 0.482], ["Ga", 0.8333, 0.6667, 0.482], ["Ga", 0.8333, 0.1667, 0.482], ["N", 0.1667, 0.6667, 0.4685], ["N", 0.3333, 1.0, 0.4685], ["N", 0.1667, 0.1667, 0.4685], ["N", 0.3333, 0.5, 0.4685], ["N", 0.5, 0.8333, 0.4685], ["N", 0.5, 0.3333, 0.4685], ["N", 0.6667, 0.6667, 0.4685], ["N", 0.8333, 1.0, 0.4685], ["N", 0.6667, 0.1667, 0.4685], ["N", 0.8333, 0.5, 0.4685], ["N", 0.0, 0.8333, 0.4685], ["N", 1.0, 0.3333, 0.4685], ["Ga", 0.1667, 0.6667, 0.4272], ["Ga", 0.3333, 1.0, 0.4272], ["Ga", 0.1667, 0.1667, 0.4272], ["Ga", 0.3333, 0.5, 0.4272], ["Ga", 0.5, 0.8333, 0.4272], ["Ga", 0.5, 0.3333, 0.4272], ["Ga", 0.6667, 0.6667, 0.4272], ["Ga", 0.8333, 1.0, 0.4272], ["Ga", 0.6667, 0.1667, 0.4272], ["Ga", 0.8333, 0.5, 0.4272], ["Ga", 0.0, 0.8333, 0.4272], ["Ga", 1.0, 0.3333, 0.4272], ["N", 0.0, 0.5, 0.4137], ["N", 0.1667, 0.8333, 0.4137], ["N", 0.0, 0.0, 0.4137], ["N", 0.1667, 0.3333, 0.4137], ["N", 0.3333, 0.6667, 0.4137], ["N", 0.3333, 0.1667, 0.4137], ["N", 0.5, 0.5, 0.4137], ["N", 0.6667, 0.8333, 0.4137], ["N", 0.5, 0.0, 0.4137], ["N", 0.6667, 0.3333, 0.4137], ["N", 0.8333, 0.6667, 0.4137], ["N", 0.8333, 0.1667, 0.4137], ["Ga", 0.0, 0.5, 0.3725], ["Ga", 0.1667, 0.8333, 0.3725], ["Ga", 0.0, 0.0, 0.3725], ["Ga", 0.1667, 0.3333, 0.3725], ["Ga", 0.3333, 0.6667, 0.3725], ["Ga", 0.3333, 0.1667, 0.3725], ["Ga", 0.5, 0.5, 0.3725], ["Ga", 0.6667, 0.8333, 0.3725], ["Ga", 0.5, 0.0, 0.3725], ["Ga", 0.6667, 0.3333, 0.3725], ["Ga", 0.8333, 0.6667, 0.3725], ["Ga", 0.8333, 0.1667, 0.3725], ["N", 0.1667, 0.6667, 0.359], ["N", 0.3333, 1.0, 0.359], ["N", 0.1667, 0.1667, 0.359], ["N", 0.3333, 0.5, 0.359], ["N", 0.5, 0.8333, 0.359], ["N", 0.5, 0.3333, 0.359], ["N", 0.6667, 0.6667, 0.359], ["N", 0.8333, 1.0, 0.359], ["N", 0.6667, 0.1667, 0.359], ["N", 0.8333, 0.5, 0.359], ["N", 0.0, 0.8333, 0.359], ["N", 1.0, 0.3333, 0.359], ["H", 0.3333, 1.0, 0.3375], ["H", 0.1667, 0.1667, 0.3375], ["H", 0.3333, 0.5, 0.3375], ["H", 0.5, 0.8333, 0.3375], ["H", 0.6667, 0.6667, 0.3375], ["H", 0.6667, 0.1667, 0.3375], ["H", 0.8333, 0.5, 0.3375], ["H", 0.0, 0.8333, 0.3375], ["H", 1.0, 0.3333, 0.3375], ["Ga", 0.9985, 0.4979, 0.9962], ["Ga", 0.1693, 0.8324, 0.009], ["Ga", 0.0067, 0.005, 0.9946], ["Ga", 0.1773, 0.3352, 0.9995], ["Ga", 0.34, 0.6721, 0.9987], ["Ga", 0.3321, 0.1629, 0.9969], ["Ga", 0.5106, 0.4958, 0.0], ["Ga", 0.6653, 0.8271, 0.0013], ["Ga", 0.5018, 0.9962, 0.0015], ["Ga", 0.6658, 0.3306, 0.0028], ["Ga", 0.8381, 0.6705, 0.9971], ["Ga", 0.8367, 0.1651, 0.0066], ["N", 0.1662, 0.6615, 0.0126], ["N", 0.3373, 0.0002, 0.0143], ["N", 0.1683, 0.1644, 0.0131], ["N", 0.3422, 0.5054, 0.0126], ["N", 0.5027, 0.8337, 0.0149], ["N", 0.496, 0.3247, 0.0146], ["N", 0.6742, 0.6662, 0.0139], ["N", 0.8374, 0.9972, 0.0124], ["N", 0.6689, 0.1627, 0.015], ["N", 0.8363, 0.5019, 0.0122], ["N", 0.0027, 0.837, 0.0126], ["N", 0.0052, 0.3354, 0.0119], ["Ga", 0.1668, 0.6634, 0.0551], ["Ga", 0.3359, 0.0033, 0.0558], ["Ga", 0.167, 0.1656, 0.0538], ["Ga", 0.3354, 0.501, 0.054], ["Ga", 0.5001, 0.833, 0.0553], ["Ga", 0.4982, 0.3321, 0.055], ["Ga", 0.6675, 0.6657, 0.0547], ["Ga", 0.8344, 0.9979, 0.0548], ["Ga", 0.666, 0.1662, 0.0562], ["Ga", 0.8345, 0.5016, 0.0539], ["Ga", 0.9973, 0.834, 0.0548], ["Ga", 0.0028, 0.3356, 0.0547], ["N", 0.0, 0.5, 0.0682], ["N", 0.1667, 0.8333, 0.0682], ["N", 0.0, 0.0, 0.0682], ["N", 0.1667, 0.3333, 0.0682], ["N", 0.3333, 0.6667, 0.0682], ["N", 0.3333, 0.1667, 0.0682], ["N", 0.5, 0.5, 0.0682], ["N", 0.6667, 0.8333, 0.0682], ["N", 0.5, 0.0, 0.0682], ["N", 0.6667, 0.3333, 0.0682], ["N", 0.8333, 0.6667, 0.0682], ["N", 0.8333, 0.1667, 0.0682], ["Ga", 0.0, 0.5, 0.1095], ["Ga", 0.1667, 0.8333, 0.1095], ["Ga", 0.0, 0.0, 0.1095], ["Ga", 0.1667, 0.3333, 0.1095], ["Ga", 0.3333, 0.6667, 0.1095], ["Ga", 0.3333, 0.1667, 0.1095], ["Ga", 0.5, 0.5, 0.1095], ["Ga", 0.6667, 0.8333, 0.1095], ["Ga", 0.5, 0.0, 0.1095], ["Ga", 0.6667, 0.3333, 0.1095], ["Ga", 0.8333, 0.6667, 0.1095], ["Ga", 0.8333, 0.1667, 0.1095], ["N", 0.1667, 0.6667, 0.123], ["N", 0.3333, 1.0, 0.123], ["N", 0.1667, 0.1667, 0.123], ["N", 0.3333, 0.5, 0.123], ["N", 0.5, 0.8333, 0.123], ["N", 0.5, 0.3333, 0.123], ["N", 0.6667, 0.6667, 0.123], ["N", 0.8333, 1.0, 0.123], ["N", 0.6667, 0.1667, 0.123], ["N", 0.8333, 0.5, 0.123], ["N", 0.0, 0.8333, 0.123], ["N", 1.0, 0.3333, 0.123], ["Ga", 0.1667, 0.6667, 0.1642], ["Ga", 0.3333, 1.0, 0.1642], ["Ga", 0.1667, 0.1667, 0.1642], ["Ga", 0.3333, 0.5, 0.1642], ["Ga", 0.5, 0.8333, 0.1642], ["Ga", 0.5, 0.3333, 0.1642], ["Ga", 0.6667, 0.6667, 0.1642], ["Ga", 0.8333, 1.0, 0.1642], ["Ga", 0.6667, 0.1667, 0.1642], ["Ga", 0.8333, 0.5, 0.1642], ["Ga", 0.0, 0.8333, 0.1642], ["Ga", 1.0, 0.3333, 0.1642], ["N", 0.0, 0.5, 0.1777], ["N", 0.1667, 0.8333, 0.1777], ["N", 0.0, 0.0, 0.1777], ["N", 0.1667, 0.3333, 0.1777], ["N", 0.3333, 0.6667, 0.1777], ["N", 0.3333, 0.1667, 0.1777], ["N", 0.5, 0.5, 0.1777], ["N", 0.6667, 0.8333, 0.1777], ["N", 0.5, 0.0, 0.1777], ["N", 0.6667, 0.3333, 0.1777], ["N", 0.8333, 0.6667, 0.1777], ["N", 0.8333, 0.1667, 0.1777], ["Ga", 0.0, 0.5, 0.219], ["Ga", 0.1667, 0.8333, 0.219], ["Ga", 0.0, 0.0, 0.219], ["Ga", 0.1667, 0.3333, 0.219], ["Ga", 0.3333, 0.6667, 0.219], ["Ga", 0.3333, 0.1667, 0.219], ["Ga", 0.5, 0.5, 0.219], ["Ga", 0.6667, 0.8333, 0.219], ["Ga", 0.5, 0.0, 0.219], ["Ga", 0.6667, 0.3333, 0.219], ["Ga", 0.8333, 0.6667, 0.219], ["Ga", 0.8333, 0.1667, 0.219], ["N", 0.1667, 0.6667, 0.2325], ["N", 0.3333, 1.0, 0.2325], ["N", 0.1667, 0.1667, 0.2325], ["N", 0.3333, 0.5, 0.2325], ["N", 0.5, 0.8333, 0.2325], ["N", 0.5, 0.3333, 0.2325], ["N", 0.6667, 0.6667, 0.2325], ["N", 0.8333, 1.0, 0.2325], ["N", 0.6667, 0.1667, 0.2325], ["N", 0.8333, 0.5, 0.2325], ["N", 0.0, 0.8333, 0.2325], ["N", 1.0, 0.3333, 0.2325], ["H", 0.3333, 1.0, 0.254], ["H", 0.1667, 0.1667, 0.254], ["H", 0.3333, 0.5, 0.254], ["H", 0.5, 0.8333, 0.254], ["H", 0.6667, 0.6667, 0.254], ["H", 0.6667, 0.1667, 0.254], ["H", 0.8333, 0.5, 0.254], ["H", 0.0, 0.8333, 0.254], ["H", 1.0, 0.3333, 0.254], ["O", 0.3653, 0.4641, 0.8707], ["Al", 0.6453, 0.4993, 0.6471], ["O", 0.3794, 0.6904, 0.7046], ["Al", 0.1947, 0.3665, 0.888], ["O", 0.117, 0.4906, 0.7928], ["O", 0.9775, 0.316, 0.6969], ["O", 0.0473, 0.3035, 0.7488], ["O", 0.9687, 0.9173, 0.8025], ["O", 0.254, 0.4142, 0.7085], ["O", 0.0786, 0.6603, 0.9083], ["O", 0.0331, 0.5236, 0.6264], ["O", 0.4879, 0.7649, 0.9133], ["O", 0.6422, 0.7578, 0.819], ["O", 0.2486, 0.9275, 0.8946], ["Al", 0.6574, 0.6312, 0.7985], ["O", 0.3627, 0.7086, 0.9609], ["O", 0.2202, 0.2456, 0.9095], ["La", 0.0077, 0.8416, 0.6648], ["N", 0.3539, 0.697, 0.633], ["Al", 0.9744, 0.7605, 0.8095], ["O", 0.6966, 0.0071, 0.9264], ["O", 0.1676, 0.8223, 0.6312], ["O", 0.6287, 0.3962, 0.8642], ["O", 0.9875, 0.4965, 0.9579], ["O", 0.9767, 0.8638, 0.8971], ["La", 0.96, 0.4977, 0.8556], ["Al", 0.6187, 0.8997, 0.8317], ["O", 0.4423, 0.8013, 0.8431], ["N", 0.9383, 0.8069, 0.7172], ["La", 0.3956, 0.2709, 0.7787], ["O", 0.4868, 0.0023, 0.6281], ["O", 0.1328, 0.5895, 0.7343], ["Al", 0.6084, 0.2617, 0.8411], ["La", 0.3458, 0.4918, 0.6592], ["O", 0.0511, 0.7632, 0.8439], ["O", 0.7976, 0.6191, 0.8126], ["La", 0.721, 0.1421, 0.8893], ["O", 0.7597, 0.2794, 0.769], ["O", 0.1869, 0.488, 0.9114], ["Al", 0.1083, 0.4236, 0.7218], ["O", 0.7753, 0.2934, 0.8304], ["O", 0.1201, 0.6199, 0.6757], ["O", 0.8707, 0.6974, 0.9583], ["O", 0.182, 0.3417, 0.632], ["La", 0.497, 0.5597, 0.726], ["O", 0.8103, 0.6456, 0.6347], ["La", 0.3263, 0.5582, 0.8207], ["Al", 0.1019, 0.8886, 0.8717], ["Al", 0.7563, 0.1898, 0.7999], ["O", 0.67, 0.357, 0.6337], ["O", 0.2711, 0.8752, 0.7052], ["Al", 0.8397, 0.0069, 0.6432], ["O", 0.6514, 0.2925, 0.9656], ["O", 0.1939, 0.06, 0.6784], ["O", 0.3459, 0.7449, 0.7785], ["O", 0.6371, 0.8068, 0.9634], ["O", 0.5522, 0.4897, 0.9628], ["O", 0.3775, 0.0106, 0.7741], ["Al", 0.228, 0.7023, 0.7047], ["La", 0.6094, 0.5872, 0.8638], ["La", 0.0985, 0.1615, 0.7069], ["N", 0.3255, 0.1332, 0.9566], ["La", 0.4151, 0.5452, 0.9365], ["La", 0.1091, 0.8492, 0.9372], ["O", 0.6958, 0.6899, 0.7634], ["La", 0.803, 0.9351, 0.7762], ["La", 0.1721, 0.9249, 0.7444], ["O", 0.7645, 0.9958, 0.8542], ["O", 0.9129, 0.1762, 0.7989], ["La", 0.8463, 0.5934, 0.7467], ["O", 0.0458, 0.2851, 0.8667], ["O", 0.8782, 0.974, 0.6773], ["Al", 0.5127, 0.8684, 0.6421], ["Al", 0.1795, 0.6726, 0.6409], ["N", 0.0228, 0.0147, 0.9548], ["La", 0.3115, 0.7441, 0.8866], ["Al", 0.5005, 0.1539, 0.9497], ["Al", 0.0705, 0.3158, 0.7848], ["O", 0.4901, 0.4907, 0.8019], ["O", 0.5121, 0.5028, 0.6274], ["Al", 0.5335, 0.8519, 0.7074], ["O", 0.5641, 0.948, 0.7386], ["N", 0.5625, 0.4706, 0.6827], ["Al", 0.5359, 0.87, 0.945], ["O", 0.8639, 0.0263, 0.7318], ["O", 0.2197, 0.1471, 0.7447], ["La", 0.0151, 0.1073, 0.8387], ["O", 0.9662, 0.9747, 0.6278], ["O", 0.5704, 0.1988, 0.7015], ["N", 0.6192, 0.9979, 0.799], ["O", 0.1978, 0.2968, 0.8031], ["La", 0.3614, 0.9709, 0.8256], ["O", 0.8824, 0.392, 0.9023], ["O", 0.5625, 0.2129, 0.9159], ["La", 0.4033, 0.0607, 0.6713], ["Al", 0.4778, 0.9245, 0.7712], ["La", 0.736, 0.4769, 0.9335], ["Al", 0.1614, 0.6415, 0.7729], ["La", 0.387, 0.1835, 0.8863], ["O", 0.5768, 0.4102, 0.7408], ["Al", 0.8243, 0.8798, 0.7098], ["O", 0.6434, 0.7791, 0.7085], ["O", 0.1808, 0.5809, 0.8524], ["O", 0.6696, 0.8752, 0.6297], ["La", 0.807, 0.87, 0.9272], ["La", 0.8863, 0.3821, 0.6608], ["O", 0.4784, 0.2162, 0.8158], ["Al", 0.0379, 0.4963, 0.9228], ["O", 0.6527, 0.6135, 0.9091], ["O", 0.5476, 0.9388, 0.6763], ["N", 0.5199, 0.0945, 0.8606], ["O", 0.214, 0.3374, 0.9621], ["Al", 0.6186, 0.375, 0.706], ["O", 0.8466, 0.165, 0.6325], ["O", 0.4942, 0.9949, 0.9617], ["N", 0.0542, 0.7225, 0.7784], ["Al", 0.1879, 0.1818, 0.9454], ["O", 0.1902, 0.0479, 0.8525], ["O", 0.804, 0.4401, 0.707], ["La", 0.7626, 0.1954, 0.7279]]}, "structure_after_r2scan": {"lattice_angstrom": [[9.567, 5.524, 0.0], [-9.567, 5.524, 0.0], [0.0, 0.0, 47.438]], "sites_fractional": [["Ga", 0.0015, 0.5025, 0.5884], ["Ga", 0.1649, 0.8325, 0.5923], ["Ga", 0.9956, 0.9967, 0.5907], ["Ga", 0.1658, 0.3365, 0.5943], ["Ga", 0.3371, 0.6703, 0.5931], ["Ga", 0.3316, 0.1698, 0.584], ["Ga", 0.4981, 0.504, 0.5894], ["Ga", 0.6663, 0.837, 0.5905], ["Ga", 0.4998, 0.0045, 0.5905], ["Ga", 0.6666, 0.3362, 0.5941], ["Ga", 0.829, 0.6644, 0.5951], ["Ga", 0.8343, 0.1687, 0.593], ["N", 0.1713, 0.6716, 0.5773], ["N", 0.3295, 0.0008, 0.5777], ["N", 0.163, 0.1673, 0.5783], ["N", 0.3304, 0.5017, 0.5778], ["N", 0.5001, 0.8368, 0.5773], ["N", 0.5012, 0.335, 0.5776], ["N", 0.6691, 0.6713, 0.5781], ["N", 0.8323, 0.0034, 0.5772], ["N", 0.6686, 0.1722, 0.579], ["N", 0.8305, 0.5012, 0.5785], ["N", 0.997, 0.8289, 0.5789], ["N", 0.9998, 0.3323, 0.5781], ["Ga", 0.1684, 0.6677, 0.5367], ["Ga", 0.3325, 0.9979, 0.536], ["Ga", 0.164, 0.1672, 0.5364], ["Ga", 0.3319, 0.5005, 0.5371], ["Ga", 0.4996, 0.8327, 0.5368], ["Ga", 0.5026, 0.3353, 0.536], ["Ga", 0.6685, 0.6684, 0.5371], ["Ga", 0.8325, 0.0008, 0.5367], ["Ga", 0.6681, 0.1683, 0.5376], ["Ga", 0.8324, 0.5007, 0.5374], ["Ga", 0.9989, 0.8313, 0.5376], ["Ga", 0.9999, 0.3323, 0.5372], ["N", 0.0, 0.5, 0.5232], ["N", 0.1667, 0.8333, 0.5232], ["N", 0.0, 0.0, 0.5232], ["N", 0.1667, 0.3333, 0.5232], ["N", 0.3333, 0.6667, 0.5232], ["N", 0.3333, 0.1667, 0.5232], ["N", 0.5, 0.5, 0.5232], ["N", 0.6667, 0.8333, 0.5232], ["N", 0.5, 0.0, 0.5232], ["N", 0.6667, 0.3333, 0.5232], ["N", 0.8333, 0.6667, 0.5232], ["N", 0.8333, 0.1667, 0.5232], ["Ga", 0.0, 0.5, 0.482], ["Ga", 0.1667, 0.8333, 0.482], ["Ga", 0.0, 0.0, 0.482], ["Ga", 0.1667, 0.3333, 0.482], ["Ga", 0.3333, 0.6667, 0.482], ["Ga", 0.3333, 0.1667, 0.482], ["Ga", 0.5, 0.5, 0.482], ["Ga", 0.6667, 0.8333, 0.482], ["Ga", 0.5, 0.0, 0.482], ["Ga", 0.6667, 0.3333, 0.482], ["Ga", 0.8333, 0.6667, 0.482], ["Ga", 0.8333, 0.1667, 0.482], ["N", 0.1667, 0.6667, 0.4685], ["N", 0.3333, 1.0, 0.4685], ["N", 0.1667, 0.1667, 0.4685], ["N", 0.3333, 0.5, 0.4685], ["N", 0.5, 0.8333, 0.4685], ["N", 0.5, 0.3333, 0.4685], ["N", 0.6667, 0.6667, 0.4685], ["N", 0.8333, 1.0, 0.4685], ["N", 0.6667, 0.1667, 0.4685], ["N", 0.8333, 0.5, 0.4685], ["N", 0.0, 0.8333, 0.4685], ["N", 1.0, 0.3333, 0.4685], ["Ga", 0.1667, 0.6667, 0.4272], ["Ga", 0.3333, 1.0, 0.4272], ["Ga", 0.1667, 0.1667, 0.4272], ["Ga", 0.3333, 0.5, 0.4272], ["Ga", 0.5, 0.8333, 0.4272], ["Ga", 0.5, 0.3333, 0.4272], ["Ga", 0.6667, 0.6667, 0.4272], ["Ga", 0.8333, 1.0, 0.4272], ["Ga", 0.6667, 0.1667, 0.4272], ["Ga", 0.8333, 0.5, 0.4272], ["Ga", 0.0, 0.8333, 0.4272], ["Ga", 1.0, 0.3333, 0.4272], ["N", 0.0, 0.5, 0.4137], ["N", 0.1667, 0.8333, 0.4137], ["N", 0.0, 0.0, 0.4137], ["N", 0.1667, 0.3333, 0.4137], ["N", 0.3333, 0.6667, 0.4137], ["N", 0.3333, 0.1667, 0.4137], ["N", 0.5, 0.5, 0.4137], ["N", 0.6667, 0.8333, 0.4137], ["N", 0.5, 0.0, 0.4137], ["N", 0.6667, 0.3333, 0.4137], ["N", 0.8333, 0.6667, 0.4137], ["N", 0.8333, 0.1667, 0.4137], ["Ga", 0.0, 0.5, 0.3725], ["Ga", 0.1667, 0.8333, 0.3725], ["Ga", 0.0, 0.0, 0.3725], ["Ga", 0.1667, 0.3333, 0.3725], ["Ga", 0.3333, 0.6667, 0.3725], ["Ga", 0.3333, 0.1667, 0.3725], ["Ga", 0.5, 0.5, 0.3725], ["Ga", 0.6667, 0.8333, 0.3725], ["Ga", 0.5, 0.0, 0.3725], ["Ga", 0.6667, 0.3333, 0.3725], ["Ga", 0.8333, 0.6667, 0.3725], ["Ga", 0.8333, 0.1667, 0.3725], ["N", 0.1667, 0.6667, 0.359], ["N", 0.3333, 1.0, 0.359], ["N", 0.1667, 0.1667, 0.359], ["N", 0.3333, 0.5, 0.359], ["N", 0.5, 0.8333, 0.359], ["N", 0.5, 0.3333, 0.359], ["N", 0.6667, 0.6667, 0.359], ["N", 0.8333, 1.0, 0.359], ["N", 0.6667, 0.1667, 0.359], ["N", 0.8333, 0.5, 0.359], ["N", 0.0, 0.8333, 0.359], ["N", 1.0, 0.3333, 0.359], ["H", 0.3333, 1.0, 0.3375], ["H", 0.1667, 0.1667, 0.3375], ["H", 0.3333, 0.5, 0.3375], ["H", 0.5, 0.8333, 0.3375], ["H", 0.6667, 0.6667, 0.3375], ["H", 0.6667, 0.1667, 0.3375], ["H", 0.8333, 0.5, 0.3375], ["H", 0.0, 0.8333, 0.3375], ["H", 1.0, 0.3333, 0.3375], ["Ga", 0.9948, 0.4947, 0.9961], ["Ga", 0.1685, 0.8326, 0.0085], ["Ga", 0.0037, 0.0047, 0.9944], ["Ga", 0.1748, 0.3345, 0.9999], ["Ga", 0.3379, 0.6705, 0.9988], ["Ga", 0.3287, 0.1617, 0.9972], ["Ga", 0.5073, 0.4952, 0.9995], ["Ga", 0.6628, 0.8265, 0.001], ["Ga", 0.4998, 0.9953, 0.0012], ["Ga", 0.6628, 0.3293, 0.002], ["Ga", 0.8356, 0.6683, 0.9969], ["Ga", 0.8351, 0.1646, 0.0059], ["N", 0.1635, 0.6605, 0.0125], ["N", 0.3363, 0.9998, 0.0146], ["N", 0.1657, 0.1635, 0.0134], ["N", 0.3404, 0.5046, 0.0129], ["N", 0.5006, 0.8331, 0.015], ["N", 0.4942, 0.3249, 0.0145], ["N", 0.6721, 0.6655, 0.0137], ["N", 0.8348, 0.9965, 0.0125], ["N", 0.6675, 0.1623, 0.0146], ["N", 0.8334, 0.4997, 0.0123], ["N", 0.0011, 0.8359, 0.0124], ["N", 0.0033, 0.3342, 0.0124], ["Ga", 0.1664, 0.6632, 0.0547], ["Ga", 0.3357, 0.0031, 0.0556], ["Ga", 0.1667, 0.1656, 0.0538], ["Ga", 0.3353, 0.5009, 0.0539], ["Ga", 0.4999, 0.8331, 0.0551], ["Ga", 0.498, 0.3322, 0.0547], ["Ga", 0.6672, 0.6656, 0.0543], ["Ga", 0.8341, 0.9979, 0.0545], ["Ga", 0.6659, 0.1662, 0.0557], ["Ga", 0.8338, 0.5011, 0.0536], ["Ga", 0.9971, 0.8339, 0.0544], ["Ga", 0.0024, 0.3352, 0.0545], ["N", 0.0, 0.5, 0.0682], ["N", 0.1667, 0.8333, 0.0682], ["N", 0.0, 0.0, 0.0682], ["N", 0.1667, 0.3333, 0.0682], ["N", 0.3333, 0.6667, 0.0682], ["N", 0.3333, 0.1667, 0.0682], ["N", 0.5, 0.5, 0.0682], ["N", 0.6667, 0.8333, 0.0682], ["N", 0.5, 0.0, 0.0682], ["N", 0.6667, 0.3333, 0.0682], ["N", 0.8333, 0.6667, 0.0682], ["N", 0.8333, 0.1667, 0.0682], ["Ga", 0.0, 0.5, 0.1095], ["Ga", 0.1667, 0.8333, 0.1095], ["Ga", 0.0, 0.0, 0.1095], ["Ga", 0.1667, 0.3333, 0.1095], ["Ga", 0.3333, 0.6667, 0.1095], ["Ga", 0.3333, 0.1667, 0.1095], ["Ga", 0.5, 0.5, 0.1095], ["Ga", 0.6667, 0.8333, 0.1095], ["Ga", 0.5, 0.0, 0.1095], ["Ga", 0.6667, 0.3333, 0.1095], ["Ga", 0.8333, 0.6667, 0.1095], ["Ga", 0.8333, 0.1667, 0.1095], ["N", 0.1667, 0.6667, 0.123], ["N", 0.3333, 1.0, 0.123], ["N", 0.1667, 0.1667, 0.123], ["N", 0.3333, 0.5, 0.123], ["N", 0.5, 0.8333, 0.123], ["N", 0.5, 0.3333, 0.123], ["N", 0.6667, 0.6667, 0.123], ["N", 0.8333, 1.0, 0.123], ["N", 0.6667, 0.1667, 0.123], ["N", 0.8333, 0.5, 0.123], ["N", 0.0, 0.8333, 0.123], ["N", 1.0, 0.3333, 0.123], ["Ga", 0.1667, 0.6667, 0.1642], ["Ga", 0.3333, 1.0, 0.1642], ["Ga", 0.1667, 0.1667, 0.1642], ["Ga", 0.3333, 0.5, 0.1642], ["Ga", 0.5, 0.8333, 0.1642], ["Ga", 0.5, 0.3333, 0.1642], ["Ga", 0.6667, 0.6667, 0.1642], ["Ga", 0.8333, 1.0, 0.1642], ["Ga", 0.6667, 0.1667, 0.1642], ["Ga", 0.8333, 0.5, 0.1642], ["Ga", 0.0, 0.8333, 0.1642], ["Ga", 1.0, 0.3333, 0.1642], ["N", 0.0, 0.5, 0.1777], ["N", 0.1667, 0.8333, 0.1777], ["N", 0.0, 0.0, 0.1777], ["N", 0.1667, 0.3333, 0.1777], ["N", 0.3333, 0.6667, 0.1777], ["N", 0.3333, 0.1667, 0.1777], ["N", 0.5, 0.5, 0.1777], ["N", 0.6667, 0.8333, 0.1777], ["N", 0.5, 0.0, 0.1777], ["N", 0.6667, 0.3333, 0.1777], ["N", 0.8333, 0.6667, 0.1777], ["N", 0.8333, 0.1667, 0.1777], ["Ga", 0.0, 0.5, 0.219], ["Ga", 0.1667, 0.8333, 0.219], ["Ga", 0.0, 0.0, 0.219], ["Ga", 0.1667, 0.3333, 0.219], ["Ga", 0.3333, 0.6667, 0.219], ["Ga", 0.3333, 0.1667, 0.219], ["Ga", 0.5, 0.5, 0.219], ["Ga", 0.6667, 0.8333, 0.219], ["Ga", 0.5, 0.0, 0.219], ["Ga", 0.6667, 0.3333, 0.219], ["Ga", 0.8333, 0.6667, 0.219], ["Ga", 0.8333, 0.1667, 0.219], ["N", 0.1667, 0.6667, 0.2325], ["N", 0.3333, 1.0, 0.2325], ["N", 0.1667, 0.1667, 0.2325], ["N", 0.3333, 0.5, 0.2325], ["N", 0.5, 0.8333, 0.2325], ["N", 0.5, 0.3333, 0.2325], ["N", 0.6667, 0.6667, 0.2325], ["N", 0.8333, 1.0, 0.2325], ["N", 0.6667, 0.1667, 0.2325], ["N", 0.8333, 0.5, 0.2325], ["N", 0.0, 0.8333, 0.2325], ["N", 1.0, 0.3333, 0.2325], ["H", 0.3333, 1.0, 0.254], ["H", 0.1667, 0.1667, 0.254], ["H", 0.3333, 0.5, 0.254], ["H", 0.5, 0.8333, 0.254], ["H", 0.6667, 0.6667, 0.254], ["H", 0.6667, 0.1667, 0.254], ["H", 0.8333, 0.5, 0.254], ["H", 0.0, 0.8333, 0.254], ["H", 1.0, 0.3333, 0.254], ["O", 0.3509, 0.4606, 0.8703], ["Al", 0.6359, 0.4937, 0.6469], ["O", 0.3598, 0.6772, 0.7059], ["Al", 0.1806, 0.3586, 0.8879], ["O", 0.0921, 0.4793, 0.7932], ["O", 0.9601, 0.304, 0.6972], ["O", 0.0263, 0.2906, 0.7494], ["O", 0.9312, 0.8995, 0.8039], ["O", 0.236, 0.4024, 0.7098], ["O", 0.0606, 0.6526, 0.9104], ["O", 0.0255, 0.5191, 0.6262], ["O", 0.474, 0.7603, 0.9129], ["O", 0.5909, 0.7291, 0.8186], ["O", 0.2302, 0.9151, 0.8921], ["Al", 0.6235, 0.62, 0.7959], ["O", 0.3582, 0.7044, 0.9612], ["O", 0.2224, 0.2511, 0.9106], ["La", 0.9934, 0.8315, 0.6652], ["N", 0.3468, 0.6917, 0.6335], ["Al", 0.9345, 0.7419, 0.8095], ["O", 0.6827, 0.0046, 0.9254], ["O", 0.1624, 0.8169, 0.6318], ["O", 0.6251, 0.3979, 0.8653], ["O", 0.9732, 0.4766, 0.9583], ["O", 0.9639, 0.866, 0.8961], ["La", 0.9332, 0.4915, 0.8547], ["Al", 0.5883, 0.8846, 0.8314], ["O", 0.4117, 0.7933, 0.8429], ["N", 0.9217, 0.7948, 0.7156], ["La", 0.3671, 0.2547, 0.7778], ["O", 0.4837, 0.9987, 0.6285], ["O", 0.1086, 0.5764, 0.7347], ["Al", 0.5921, 0.2636, 0.8407], ["La", 0.3416, 0.4862, 0.6609], ["O", 0.0135, 0.7454, 0.8439], ["O", 0.7529, 0.6042, 0.8148], ["La", 0.7058, 0.1366, 0.8874], ["O", 0.7355, 0.263, 0.768], ["O", 0.1712, 0.4795, 0.9116], ["Al", 0.0883, 0.4106, 0.7226], ["O", 0.7546, 0.289, 0.829], ["O", 0.1072, 0.6068, 0.6757], ["O", 0.8654, 0.6897, 0.9584], ["O", 0.1817, 0.3388, 0.632], ["La", 0.4756, 0.5484, 0.73], ["O", 0.8022, 0.6405, 0.6344], ["La", 0.3043, 0.5518, 0.8197], ["Al", 0.0821, 0.8791, 0.8703], ["Al", 0.7319, 0.179, 0.7995], ["O", 0.6631, 0.3536, 0.6332], ["O", 0.2496, 0.8599, 0.7053], ["Al", 0.8312, 0.0005, 0.6432], ["O", 0.6386, 0.2888, 0.965], ["O", 0.1786, 0.0508, 0.6784], ["O", 0.3142, 0.7397, 0.7788], ["O", 0.6339, 0.8122, 0.9633], ["O", 0.542, 0.4885, 0.9623], ["O", 0.3569, 0.0081, 0.7747], ["Al", 0.2085, 0.6881, 0.7053], ["La", 0.6016, 0.5882, 0.8632], ["La", 0.0778, 0.1496, 0.707], ["N", 0.3141, 0.1256, 0.9574], ["La", 0.403, 0.5391, 0.935], ["La", 0.0936, 0.8481, 0.936], ["O", 0.6913, 0.6909, 0.7627], ["La", 0.7782, 0.9304, 0.7755], ["La", 0.1482, 0.9077, 0.7444], ["O", 0.7342, 0.9735, 0.854], ["O", 0.8882, 0.1661, 0.7994], ["La", 0.8241, 0.5802, 0.7443], ["O", 0.0234, 0.2571, 0.8704], ["O", 0.8602, 0.9605, 0.6772], ["Al", 0.5053, 0.8625, 0.6426], ["Al", 0.1712, 0.665, 0.6414], ["N", 0.0128, 0.016, 0.9547], ["La", 0.2887, 0.7286, 0.8865], ["Al", 0.4889, 0.1483, 0.9492], ["Al", 0.0465, 0.3045, 0.7854], ["O", 0.4508, 0.4951, 0.7871], ["O", 0.5055, 0.5017, 0.6271], ["Al", 0.5144, 0.8371, 0.7083], ["O", 0.5416, 0.9336, 0.7394], ["N", 0.5483, 0.4623, 0.6817], ["Al", 0.5253, 0.8658, 0.9444], ["O", 0.843, 0.0134, 0.731], ["O", 0.1854, 0.1243, 0.746], ["La", 0.9944, 0.0955, 0.8381], ["O", 0.9587, 0.9704, 0.6279], ["O", 0.5433, 0.1841, 0.7017], ["N", 0.593, 0.9876, 0.7994], ["O", 0.1713, 0.2839, 0.8045], ["La", 0.3419, 0.9668, 0.8258], ["O", 0.8664, 0.3876, 0.9019], ["O", 0.5445, 0.2049, 0.9152], ["La", 0.3824, 0.0442, 0.6713], ["Al", 0.4527, 0.9166, 0.7714], ["La", 0.7241, 0.4719, 0.9319], ["Al", 0.1306, 0.6286, 0.7735], ["La", 0.3714, 0.1779, 0.8848], ["O", 0.5594, 0.3989, 0.7396], ["Al", 0.8046, 0.8654, 0.7096], ["O", 0.6237, 0.7643, 0.7095], ["O", 0.1524, 0.5593, 0.8532], ["O", 0.6618, 0.8702, 0.6296], ["La", 0.7939, 0.8722, 0.9255], ["La", 0.8756, 0.3749, 0.6607], ["O", 0.4546, 0.2281, 0.8182], ["Al", 0.0212, 0.4858, 0.9228], ["O", 0.6463, 0.6157, 0.9089], ["O", 0.5334, 0.9262, 0.6772], ["N", 0.5065, 0.0941, 0.8594], ["O", 0.2089, 0.3357, 0.9627], ["Al", 0.5964, 0.362, 0.7048], ["O", 0.8408, 0.1599, 0.6325], ["O", 0.4862, 0.9915, 0.9617], ["N", 0.0171, 0.7034, 0.7788], ["Al", 0.1816, 0.1806, 0.9458], ["O", 0.1716, 0.0361, 0.8507], ["O", 0.7817, 0.4217, 0.7051], ["La", 0.7389, 0.1826, 0.7267]]}, "definitions": "The barrier for holes is the channel's valence edge less the insulator's, and that for electrons is the insulator's conduction edge less the channel's. By our own rule, the glass's valence edge passes over one filled level for every 20 anions, which in oxides usually puts it 0.2 to 0.7 eV under the highest, and with nitrogen can put it further. Its conduction edge passes over up to as many empty levels that are spread over fewer than ten atoms.", "run_times": ["r²SCAN and HSE06 on the channel's crystal (4 atoms): 11 s on 16 vCPUs (Intel Xeon).", "melt, quench and vibrations of the glass with PET-MAD, 6 runs (107 atoms): 2,384 to 3,358 s each on 4 vCPUs (AMD EPYC).", "r²SCAN relaxation of the glass in the DFT code, 6 runs (107 atoms): 308 to 1,019 s each on 16 vCPUs (AMD EPYC, Intel Xeon).", "levels of the glass in the DFT code, once with HSE06 and twice with dielectric-dependent PBE0, 6 runs (107 atoms): 234 to 487 s each on 16 vCPUs (AMD EPYC, Intel Xeon).", "melt and quench of the insulator on the channel with PET-MAD, 10 runs (288 atoms): 807 to 1,651 s each on 16 vCPUs (AMD EPYC, Intel Xeon).", "r²SCAN relaxation of the stack in the DFT code, 10 runs (378 atoms): 453 to 1,351 s each on 16 vCPUs (AMD EPYC, Intel Xeon)."]}